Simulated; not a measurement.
{"formula": "SrCu2O4", "space_group": "I4_1/a", "property": "point defect", "of": {"defect": "Er on Sr's site"}, "method": {"name": "r²SCAN supercell at one k-point, searched from several starting structures in PBEsol, corrected for its size, and set against HSE06's band edges, with the 4f electrons of Er held in the core, as many as Er³⁺ has", "program": "VASP 6.6.1, with our DFT code for the band edges and the permittivity, and pydefect 0.10.1 for the correction", "known_error": "This sort of defect wasn't checked systematically, but donors' levels deeper than 0.1 eV were 0.4 eV from measured ones on average, and anion vacancies' 0.6 eV; any level at which the 4f shell of Er gains or loses an electron is missing, and so is any charge that needs one; formation energies were 0.5 eV off for Schottky and Frenkel pairs, nearly all in halides, and a like calculation of neutral oxygen vacancies was 0.8 eV off."}, "notes": ["Charges from +1 to −1 were calculated, in a supercell of 70 atoms whose images lie 9.5 Å apart. There, at one mean-value k-point, away from Γ, VASP relaxed ten defect structures with PBEsol, and then, with r²SCAN, the best at each charge that the defect held. A relaxation stops, often at its first step in the second functional, once it is predicted to gain under 4 meV more in the first or 8 meV in the second, and that gain is counted. One that runs out of steps may have up to 50 meV left. The size correction (after Kumagai and Oba) uses a static permittivity of 9.6 to 14.7 by axis.", "Only the nearest neighbours are listed, so longer bonds may be left out.", "The remaining notes are on the crystal's structure and ground state.", "In our tests on oxides and fluorides of Cu or Ag that is beyond divalent, the gap in r²SCAN was typically 45 to 65% narrower than HSE06's, which may itself be too wide."], "caution": "Some of these results are doubtful; see the notes after them.", "values": {"host_band_gap_eV": 2.31, "stable_charges": [1, 0], "further_charges_may_be_stable": true, "transition_levels": [{"charges": "+1/0", "above_valence_band_eV": null, "below_conduction_band_eV": null}], "formation_energy_with_fermi_level_at_valence_band_top_eV": {"+1": -1.56, "0": null}, "formation_energy_with_fermi_level_in_mid_gap_eV": -0.4, "growth_for_these_energies": {"chemical_potentials_from_elements_at_0_K_eV": {"Er": -8.59, "Sr": -5.26}, "in_equilibrium_with": ["solid CuO from the Materials Project", "solid ErCu₂O₄ from the Materials Project", "solid SrCuO₂ from the Materials Project"]}, "unpaired_electrons_outside_4f_shells": {"+1": 0, "0": 1}}, "structure": {"origin_choice": 2, "cell": {"a": 5.954, "c": 9.464}, "sites": [["Sr", "4a", 0, 0.25, 0.125], ["Cu", "8d", 0, 0, 0.5], ["O", "16f", 0.1426, 0.0103, 0.3283]], "relaxed_in": "r²SCAN", "starting_structure": "a calculated one, made by putting other elements into a structure from the Materials Project or the Crystallography Open Database and relaxing it with the learned potential PET-OMat"}, "ground_state": {"method": "r²SCAN", "program": "our DFT code", "energy_above_hull_meV_per_atom": 0, "magnetic_order": "none"}, "notes_on_the_results": {"notes": ["Aligned by the mean electrostatic potential, HSE06's valence-band top lies 1.01 eV below r²SCAN's, and its conduction-band bottom 0.33 eV above r²SCAN's, whose gap is 0.97 eV with the supercell's settings. Unless it is said below, a deep level stays put while those edges move, so its depth changes by that edge's shift.", "It isn't known whether the defect can turn negative.", "At a charge of +1, it has 8 O at 2.38 Å, where Sr had 8 O at 2.54 to 2.60 Å. At a charge of 0 the defect has the localised electron. 26% of its orbital is on one Cu, with 26% in all on four O nearby. The Cu's 4 bonds to O, of 1.85 Å, lengthen by between 0.02 and 0.05 Å.", "By these energies the crystal can't form from O₂ at 1000 K and 1 bar (−1.10 eV for O), so the growth that needs the least of that gas is taken, whether or not it is the best.", "The following capture's numbers are only for information, and aren't settled, since the energy of one of its two charges isn't. At a charge of 0 the defect can capture a hole from the valence-band top, which frees 2.00 eV. The atoms then move, by 1.5 amu^½ Å in mass-weighted distance, and give 0.25 eV to phonons, so the emission peaks at 1.74 eV. Of that relaxation, 0.06 eV is the correction for the cell's size, mostly for the ions' polarisation beyond it. The motion and its forces are only those within the cell. By the forces that set off that motion, the phonons' mean energy is 48 meV, and so the Huang–Rhys factor is 5.3. That makes the band 0.26 eV wide at half its height in the cold, and 0.30 eV at 300 K. The two states' parabolas cross 3.0 eV up, which is the classical barrier to capture without light. Any error in HSE06's gap passes into these energies.", "The 4f electrons of Er are held in the core, so any band edge, level or trapping that they would bring is left out. At a charge of −1 the extra electrons spread widely from each of the search's usual starting structures that settled in PBEsol, whose conduction band lies too low. So four distorted starting structures were relaxed again at a k-point where that band lies 0.07 eV higher. None gave a settled structure with those electrons localised in the gap. A DX centre isn't ruled out.", "At a charge of 0 the electron is loosely trapped. In our tests such ones came out up to 1.1 eV deeper than in HSE06, so that charge's energy and levels aren't settled.", "These numbers aren't settled, and are only for information. With the Fermi level at the valence-band top, the formation energy came out at 0.44 eV at a charge of 0. A localised carrier's energy is from an orbital of the distorted cell without it, and moves with its band edge from r²SCAN to HSE06. Counted from the valence-band top, the runs put the level (+1/0) at 2.00 eV.", "With the Fermi level less than 1.56 eV above the valence-band top its energy is below zero, so it would form until it had pushed the Fermi level back."]}, "run_times": {"this_property": ["Our DFT code, r²SCAN single point (14 atoms, 4×4×4 k-mesh): 5 s on 4 vCPUs (Intel Xeon 6975P-C).", "Our DFT code, HSE06 single point with band energies (14 atoms, 5×5×5 k-mesh, bands at 1 k-point): 53 s on 16 vCPUs (Intel Xeon).", "Our DFT code, r²SCAN single point with band energies (14 atoms, 5×5×5 k-mesh, bands at 4 k-points): 5 s on 4 vCPUs (AMD EPYC).", "Our DFT code, r²SCAN DFPT Γ-point phonons, permittivity and Born charges with their ground state (14 atoms, 128 k-points, further k-points of its own for the field's response): 48 s on 16 vCPUs (Intel Xeon).", "pydefect, finite-size charge corrections, 16 runs: 1 to 3 s each on 4 vCPUs (AMD EPYC), summing to 32 s.", "Its runs, timed or not, include those on the perfect crystal, and any on an element, but not those behind its hull of competing phases."]}}